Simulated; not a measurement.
{"formula": "Sc2RuC2", "space_group": "P4/mbm", "property": "Bader charges", "method": {"name": "r²SCAN, with Bader's analysis of the density", "program": "our DFT code", "known_error": "In our tests on over 100 crystals, our DFT code's and VASP's mean charges of an element differed by 0.01 e in the median, and by about 0.3 e at most, in perchlorates, where our DFT code's match a calculation with all the electrons."}, "notes": ["A Bader charge is not an oxidation state: in a salt it's usually smaller, and in an alloy it also counts how the atoms share the space.", "Our own script averages the atoms' charges, and gives any maximum of the density on a bond between two like atoms of a non-metal or metalloid to those atoms.", "Electrons between the atoms, as in an electride, count as an atom's unless the density has a maximum there."], "values": {"mean_charges_e": {"Sc": 1.57, "Ru": -0.48, "C": -1.33}, "mean_basin_volumes_Å3": {"Sc": 9.0, "Ru": 16.9, "C": 11.1}}, "structure": {"cell": {"a": 5.779, "c": 3.415}, "sites": [["Sc", "4g", 0.1814, 0.6814, 0], ["Ru", "2b", 0, 0, 0.5], ["C", "4h", 0.4015, 0.9015, 0.5]], "relaxed_in": "r²SCAN", "starting_structure": "a calculated one from the Alexandria database"}, "ground_state": {"method": "r²SCAN", "program": "our DFT code", "energy_above_hull_meV_per_atom": 72, "magnetic_order": "none"}, "run_times": {"this_property": ["Our DFT code, r²SCAN single point with Bader charges (10 atoms, 720 k-points): 16 s on 4 vCPUs (AMD EPYC)."]}}